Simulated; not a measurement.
{"formula": "TlPaS3", "space_group": "R-3", "property": "band gap under pressure", "method": {"name": "r²SCAN+rVV10, from cells of slightly less and more volume with the shape and atoms relaxed, at 0 K", "program": "dft", "known_error": "In our tests of r²SCAN on nine mostly stiff crystals without moments, the gap's dE/d ln V was on average 1.0 eV from the measured one and its dE/dP 7 meV per GPa, though a soft crystal's error per GPa can be many times that."}, "notes": ["The slopes leave out spin–orbit coupling, which can change them.", "The remaining notes are on the crystal's structure and ground state.", "Few compounds of Pa have been made, so a missing competing phase is likelier than usual.", "Without spin–orbit coupling, a narrow gap in r²SCAN+rVV10 of a compound of Sb, Te, Hg or Tl can be too wide as well as too narrow.", "With spin–orbit coupling a gap in r²SCAN+rVV10 is usually too narrow, so it needn't be nearer the real one than the gap without."], "caution": "Some of these results are doubtful; see the notes after them.", "values": {"gap_slope_with_pressure_meV_per_GPa": null, "gap_slope_with_log_volume_eV": null, "least_direct_gap_slope_with_log_volume_eV": null, "hydrostatic_bulk_modulus_GPa": 23.0}, "structure": {"cell": {"a": 7.067, "c": 20.502}, "sites": [["Tl", "6c", 0, 0, 0.1357], ["Pa", "6c", 0, 0, 0.3367], ["S", "18f", 0.0064, 0.3999, 0.9262]], "relaxed_in": "r²SCAN+rVV10", "starting_structure": "a calculated one from the Open Quantum Materials Database"}, "ground_state": {"method": "r²SCAN+rVV10", "program": "dft", "energy_above_hull_meV_per_atom": 0, "band_gap_eV": 1.19, "band_gap_with_spin_orbit_eV": 1.04, "magnetic_order": "none"}, "notes_on_the_results": {"notes": ["With 2% less and more volume (steps of 0.02 in ln V), and the shape and atoms relaxed, the pressure changes by +0.44 and −0.48 GPa, which is a bulk modulus of 23.0 GPa. Each 1% of volume changes a by 0.01% and c by 0.97%.", "The r²SCAN+rVV10 gap changes by −27 meV when squeezed and by +64 meV when stretched. Those make no single slope. The squeezed side alone gives a dE/d ln V of 1.35 eV and the stretched side 3.20, and neither counts as a result.", "The least direct gap changes by −27 meV when squeezed and by +64 meV when stretched. Those make no single slope. The squeezed side alone gives a dE/d ln V of 1.35 eV and the stretched side 3.20, and neither counts as a result."]}, "run_times": {"this_property": ["r²SCAN+rVV10 relaxation in a fixed cell, 7 runs (10 atoms, 162 k-points): from 6 s (1 step) to 27 s (4 steps) on 16 vCPUs (Intel Xeon), summing to 89 s.", "r²SCAN+rVV10 single point with band energies, 3 runs (10 atoms, 50 k-points, bands at 14 k-points): 11 s each on 4 vCPUs (Intel Xeon), summing to 33 s.", "Together these used 26 vCPU-minutes."]}}